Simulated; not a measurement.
{"formula": "Ca3Ag2In4", "space_group": "C2/m", "property": "orbital make-up of the electronic states", "method": {"name": "r²SCAN, with Löwdin's projections of the states", "program": "our DFT code", "known_error": "In our tests on 61 crystals, our DFT code and VASP agreed within 0.05 eV on a centre and 1 point on a share nine times in ten, but another choice of orbitals often changes a share by 10 to 60% of itself, and typically moves a centre by 0.1 eV, or by 0.3 for an early metal's d and 0.7 for a metal's p."}, "notes": ["Our DFT code projects the states on free atoms' orbitals, made orthogonal by Löwdin's method, and our own script averages over energy, so counts and shares are approximate.", "A shell's centre is the mean energy of the middle 80% of its filled states, over all its element's atoms, and its marks are the means around their 10% and 90% points. Its count includes its share of the bonds, so a formally empty shell has one too.", "Energies are from the Fermi level, and states are counted down to −12 eV, or −17 for In 5s and In 5p. A shell may have gaps between its marks, so its centre is a mean and needn't be a level. Weight in a distant band can pull a mark far out, and the centre too.", "Densities of states are of both spins, and are converged to about 5%, except beside narrow peaks and in dips. Those at the Fermi level are averaged over about 0.1 eV, so beside a steep edge they take in its tail.", "The rest of the states lies in shells that aren't named, such as most elements' outer s, or in no orbital, as between the atoms. Most metals' empty p shells aren't projected on, so their neighbours' counts and shares take in part of that weight.", "The empty d shell of Ca is projected on for the shares, and not for the counts.", "The d shell of Ca is wide enough to take in part of the neighbours' states, so its weight at the Fermi level can be too high.", "These states are calculated without spin–orbit coupling, which would split In 5p."], "values": {"filled_shells": {"Ag 4d": {"electrons_per_atom": 9.8, "centre_eV": -4.87, "lower_mark_eV": -5.3, "upper_mark_eV": -4.3}, "In 5s": {"electrons_per_atom": 1.3, "centre_eV": -5.56, "lower_mark_eV": -7.6, "upper_mark_eV": -2.0}, "In 5p": {"electrons_per_atom": 2.8, "centre_eV": -2.02, "lower_mark_eV": -5.5, "upper_mark_eV": -0.3}}, "states_at_the_fermi_level_per_eV_per_atom": 0.38, "mean_states_per_eV_per_atom_in_ranges_from_the_fermi_level": {"−1.5 to 0 eV": 0.52, "−0.3 to 0 eV": 0.47, "0 to 0.3 eV": 0.32, "0 to 1.5 eV": 0.34}, "shares_at_the_fermi_level_percent": {"In 5p": 58, "Ca 3d": 29, "In 5s": 3, "Ag 4d": 2, "the rest": 8}, "states_at_the_fermi_level_per_eV_per_atom_of_its_element": {"Ca 3d": 0.33, "Ag 4d": 0.042, "In 5s": 0.026, "In 5p": 0.49}}, "structure": {"cell": {"a": 11.287, "b": 4.837, "c": 9.3, "beta": 115.08}, "sites": [["Ca", "2a", 0, 0, 0], ["Ca", "4i", 0.3199, 0, 0.3569], ["Ag", "4i", 0.409, 0, 0.738], ["In", "4i", 0.0228, 0, 0.3591], ["In", "4i", 0.2619, 0, 0.9189]], "relaxed_in": "r²SCAN", "starting_structure": "a calculated one from the Alexandria database"}, "ground_state": {"method": "r²SCAN", "program": "our DFT code", "energy_above_hull_meV_per_atom": 2, "magnetic_order": "none"}, "notes_on_the_results": {"notes": ["Within 1.5 eV of the Fermi level the density of states, per eV and atom and averaged over about 0.1 eV, is highest (0.63) at −0.65 eV. It stays above half of that from −2.03 to +0.13 eV, which reaches beyond those 1.5 eV. Within 1.5 eV of the Fermi level it is lowest (0.25) at +0.65 eV."]}, "run_times": {"this_property": ["Our DFT code, r²SCAN single point with density of states, 2 runs (9 atoms, 9×9×9 k-mesh, 16×16×16 k-mesh for the density of states): 82 s to 1.7 min each on 16 vCPUs (AMD EPYC).", "Of these, the runs added for the analysis of the shells (methods run: r²SCAN) used 27 vCPU-minutes.", "Of these, the runs added for the analysis of the Fermi level (methods run: r²SCAN) used 22 vCPU-minutes.", "A calculation may also rest on runs that weren't added for it."]}}